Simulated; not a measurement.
{"formula": "SnSb2O3Br2", "space_group": "P2_1/m", "property": "orbital make-up of the electronic states", "method": {"name": "r²SCAN+rVV10, with Löwdin's projections of the states", "program": "our DFT code", "known_error": "In our tests on 61 crystals, our DFT code and VASP agreed within 0.05 eV on a centre and 1 point on a share nine times in ten, but another choice of orbitals often changes a share by 10 to 60% of itself, and typically moves a centre by 0.1 eV, or by 0.3 for an early metal's d and 0.7 for a metal's p."}, "notes": ["Our DFT code projects the states on free atoms' orbitals, made orthogonal by Löwdin's method, and our own script averages over energy, so counts and shares are approximate.", "A shell's centre is the mean energy of the middle 80% of its filled states, over all its element's atoms, and its marks are the means around their 10% and 90% points. Its count includes its share of the bonds, so a formally empty shell has one too.", "What a shell has below the lowest energy that is counted, as in the 2s bands of N, O and F, is left out, so its count can be short.", "Energies are from the valence-band top, and states are counted down to −12 eV, or −17 for Sn 5s and Sb 5s. A shell may have gaps between its marks, so its centre is a mean and needn't be a level. Weight in a distant band can pull a mark far out, and the centre too.", "The shares of the highest filled and the lowest empty state are means over any states that are degenerate with them. Those within 0.3 eV can differ, since a flatter band nearby can outweigh that state.", "The rest of the states lies in shells that aren't named, such as most elements' outer s, or in no orbital, as between the atoms.", "These states are calculated without spin–orbit coupling, which would split Br 4p, Sb 5p and Sn 5p.", "The remaining notes are on the crystal's structure and ground state.", "The gap in r²SCAN+rVV10 is typically 20 to 30% too narrow, by our tests."], "structure": {"cell": {"a": 6.336, "b": 7.781, "c": 8.226, "beta": 108.36}, "sites": [["Sn", "2e", 0.0937, 0.25, 0.0656], ["Sb", "4f", 0.3842, 0.0278, 0.7954], ["O", "2e", 0.532, 0.25, 0.8209], ["O", "4f", 0.3244, 0.0615, 0.0257], ["Br", "2e", 0.3626, 0.25, 0.4035], ["Br", "2e", 0.9736, 0.25, 0.6861]], "relaxed_in": "r²SCAN+rVV10", "starting_structure": "a calculated one from the Open Quantum Materials Database"}, "values": {"filled_shells": {"Sn 5s": {"electrons_per_atom": 1.7, "centre_eV": -4.12, "lower_mark_eV": -7.9, "upper_mark_eV": -0.2}, "Sn 5p": {"electrons_per_atom": 1.2, "centre_eV": -2.77, "lower_mark_eV": -5.2, "upper_mark_eV": -0.2}, "Sb 5s": {"electrons_per_atom": 1.6, "centre_eV": -6.7, "lower_mark_eV": -9.8, "upper_mark_eV": -0.9}, "Sb 5p": {"electrons_per_atom": 1.6, "centre_eV": -3.8, "lower_mark_eV": -5.7, "upper_mark_eV": -1.2}, "O 2p": {"electrons_per_atom": 5.0, "centre_eV": -3.74, "lower_mark_eV": -7.5, "upper_mark_eV": -1.6}, "Br 4p": {"electrons_per_atom": 5.4, "centre_eV": -1.75, "lower_mark_eV": -3.7, "upper_mark_eV": -0.5}}, "shares_within_0.3_eV_of_the_valence_band_top_percent": {"Br 4p": 52, "Sn 5s": 22, "O 2p": 11, "Sn 5p": 10, "Sb 5p": 2, "Sb 5s": 2, "the rest": 1}, "shares_within_0.3_eV_of_the_conduction_band_bottom_percent": {"Sb 5p": 43, "Sn 5p": 30, "O 2p": 5, "Br 4p": 4, "Sn 5s": 1, "Sb 5s": 1, "the rest": 15}, "shares_of_the_highest_filled_state_percent": {"Br 4p": 58, "Sn 5s": 18, "O 2p": 10, "Sn 5p": 5, "Sb 5s": 5, "Sb 5p": 3, "the rest": 1}, "shares_of_the_lowest_empty_state_percent": {"Sn 5p": 56, "Sb 5p": 25, "O 2p": 3, "Br 4p": 1, "the rest": 15}}, "ground_state": {"method": "r²SCAN+rVV10", "program": "our DFT code", "energy_above_hull_meV_per_atom": 77, "magnetic_order": "none"}, "notes_on_the_results": {"notes": ["The remaining notes are on the crystal's structure and ground state.", "The crystal's relaxation began in space group P-1 with 16 atoms in the primitive cell, and ended within 0.03 Å of the higher symmetry of space group P2_1/m."]}, "run_times": {"this_property": ["Our DFT code, r²SCAN+rVV10 single point with density of states (16 atoms, 4×4×4 k-mesh, 441-point k-mesh for the density of states): 91 s on 16 vCPUs (Intel Xeon)."]}}